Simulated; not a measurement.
{"material": "amorphous SiO₂/largely crystalline HfO₂ with an oxide layer of 75% Th and 25% Al", "family": "dipole layers between amorphous silica and largely crystalline hafnia", "design": {"dopant": "Th", "codopant": "Al", "share": 25}, "added_cations_1e14_per_cm2": {"Al": 1.81, "Th": 5.44}, "method": "Learned potentials made this structure. NEP89 quenched the two films, and PET-MAD relaxed them, and then, with every mass set to 25 u, melted the middle of the stack at 5000 K, held it at 3200 K for 4.5 ps, cooled it to 1400 K in 9 ps and then to 100 K, and relaxed it. r²SCAN at 500 eV (PAW, Γ point, dipole correction) then relaxed it for up to 12 steps, towards 0.12 eV/Å. Atoms tagged 0 stayed where the potentials put them, and those tagged 2 moved as one body. The undoped stacks' and crystalline oxides' values were calculated beforehand in the DFT code, with the same PAW files. A threshold shift is the vacuum step of a blank, which is the same stack with a layer of HfO₂, less this stack's.", "check_against_measurements": "This method missed its check: for six elements, differences between mean shifts were 0.32 V off, where 0.25 was allowed and predicting no change gives 0.44. That supports a large change's direction, and not its size. The other quantities are unchecked. Measured with Al alone, in other stacks: +40 mV for each 10¹⁴/cm² (Suarez-Segovia et al., IEEE Electron Device Letters), and +0.12 V for 0.56 nm of its oxide (Zheng et al., IEEE Transactions on Electron Devices, 2022). No measured shift was compared for Th.", "limits": "There is no silicon channel, gate metal or fixed charge, and the layer was put at the interface by hand. The potentials have no explicit long-range electrostatics. PET-MAD's energies favour large dipoles more than r²SCAN's do, so it probably exaggerates differences between layers. The slab's free faces can set its gap. The melt's height is fixed by an assumed volume for each oxide, which the added thickness mostly repeats.", "note": "This is one small glass. Its step scatters from glass to glass by 0.6 to 1.2 V, depending on the layer, so only the mean of many is a prediction. A state's shares are as the DFT code divides it among the atoms, and another division would give other shares.", "zero_of_the_shifts": "The blank only adds HfO₂ to HfO₂, which should shift nothing, yet its vacuum step lies 0.26 ± 0.05 V from that of the stack with no layer, for an unknown cause. So the zero of these shifts is unsure by about that much, and those from the blank were mostly more negative than the measured ones. This layer's mean shift is negative from the blank and positive from the stack with no layer, so the calculation doesn't show which way it moves a threshold.", "threshold_shift_of_all_cells_V": {"mean": -0.252, "standard_error": 0.064, "cells": 127, "mean_from_the_stack_with_no_layer": 0.019}, "r2SCAN": {"vacuum_step_hafnia_less_silica_eV": -1.282, "slab_gap_eV": 4.248, "highest_filled_state_shares": {"O": 0.94, "Si": 0.0, "Hf": 0.04, "Th": 0.02, "Al": 0.0}, "lowest_empty_state_shares": {"O": 0.39, "Si": 0.0, "Hf": 0.61, "Th": 0.0, "Al": 0.0}, "threshold_shift_V": 0.331, "largest_force_left_eV_per_angstrom": 0.18, "dopants": {"Al": {"effective_coordination_number": 3.79, "oxygen_bond_angstrom": 1.762, "share_of_its_oxygens_on_Si": 0.62, "share_of_its_oxygens_on_Hf": 0.12}, "Th": {"effective_coordination_number": 5.52, "oxygen_bond_angstrom": 2.338, "share_of_its_oxygens_on_Si": 0.43, "share_of_its_oxygens_on_Hf": 0.54}}, "Si_O_Si_bridges": 41, "oxygens_on_one_Si": 14, "O_O_bonds": 0}, "structure_from_the_learned_potentials": {"cell_angstrom": [10.5, 10.5, 29.0], "elements": "O O O O Si O O Si O O O Si O O Si O O Si O O O O O O O O O O Si O Si O Si O O Si O Si O O O O Si O Si O O Si O O Si Si Si O O Si O O O O O Si Si O Si Si O Si Si Si O O O O O O O O O O Hf Hf Hf Hf Hf O Hf O O Hf Hf O O O O O O O O Hf O O O Hf Hf O Hf O O Hf Hf O Hf O O Hf O O O O O O Hf O O Hf Hf Hf O O Hf Hf Hf O Hf O O O O O O O O O O Th O O O Al O O O Th O O O O O Al Th Th Th O O Th O", "tags": "01000010101100001000110010110110011101110110101010101000111111100011011021212121222121112212122222112212122111122221211112211211211122221111122111111111111111111111111", "positions_angstrom": [[1.927, 1.31, 7.524], [6.374, 5.524, 16.763], [3.949, 4.829, 5.753], [0.362, 1.265, 5.403], [1.901, 1.433, 5.891], [4.692, 8.739, 5.268], [7.57, 8.998, 12.167], [2.369, 4.428, 5.883], [1.348, 8.838, 11.711], [0.579, 6.617, 7.326], [4.622, 8.832, 12.378], [7.182, 6.124, 10.689], [9.398, 4.539, 7.104], [5.057, 4.369, 7.953], [8.849, 8.543, 5.948], [2.846, 0.21, 5.376], [2.166, 7.261, 13.625], [0.757, 1.27, 8.64], [10.086, 7.746, 5.227], [2.122, 8.178, 5.748], [1.205, 1.536, 12.23], [9.979, 8.273, 9.993], [7.41, 8.107, 5.315], [7.438, 3.297, 8.329], [5.344, 2.545, 9.821], [5.612, 6.641, 6.562], [4.838, 8.068, 9.591], [3.223, 6.941, 11.242], [5.364, 5.053, 6.522], [10.392, 3.783, 11.6], [9.414, 9.665, 15.08], [6.166, 9.104, 7.387], [8.04, 3.655, 6.852], [2.562, 3.635, 11.618], [10.427, 5.205, 9.413], [8.607, 8.29, 9.089], [9.86, 1.13, 7.836], [0.261, 9.514, 10.698], [6.96, 0.932, 11.188], [0.945, 2.47, 9.687], [2.357, 2.89, 5.329], [9.82, 2.342, 14.158], [9.556, 3.38, 15.337], [6.804, 4.389, 6.041], [1.212, 2.865, 11.262], [1.598, 4.3, 7.338], [4.372, 1.156, 11.772], [5.981, 8.136, 6.079], [7.968, 9.692, 9.6], [1.528, 5.65, 5.128], [5.419, 1.115, 10.574], [9.491, 1.085, 6.248], [6.06, 3.736, 9.063], [8.904, 10.156, 5.797], [3.611, 9.394, 7.574], [0.962, 7.053, 5.809], [5.11, 3.021, 16.841], [0.64, 6.284, 11.696], [7.631, 7.065, 9.451], [0.922, 10.421, 9.561], [6.436, 4.813, 10.182], [7.943, 10.161, 11.165], [4.663, 7.743, 11.187], [8.875, 8.168, 7.522], [4.966, 9.235, 8.466], [0.256, 5.11, 7.842], [6.008, 6.845, 11.577], [10.105, 5.255, 11.009], [3.306, 9.262, 5.975], [1.841, 7.268, 12.021], [5.163, 0.052, 9.379], [8.444, 2.309, 6.028], [2.607, 6.535, 23.81], [2.661, 0.134, 20.267], [2.603, 1.285, 23.813], [9.759, 7.856, 20.08], [6.104, 8.975, 23.869], [9.63, 5.3, 20.211], [4.352, 1.325, 21.859], [7.705, 8.491, 18.766], [9.605, 5.164, 22.339], [4.355, 2.578, 23.443], [0.856, 7.827, 23.44], [9.669, 4.156, 18.369], [7.854, 7.828, 23.44], [9.49, 9.717, 16.683], [0.91, 6.602, 19.701], [9.494, 0.175, 20.137], [7.854, 1.328, 21.858], [0.855, 2.577, 23.441], [0.942, 1.388, 19.777], [2.605, 8.975, 23.872], [8.137, 0.009, 14.494], [0.856, 4.049, 22.052], [0.851, 1.326, 21.857], [2.605, 3.726, 23.87], [9.604, 6.532, 23.811], [7.852, 6.577, 21.856], [4.356, 4.943, 14.407], [2.686, 9.308, 18.256], [6.103, 6.534, 23.81], [9.605, 3.723, 23.864], [6.259, 9.53, 16.228], [2.607, 10.414, 22.344], [9.719, 9.324, 18.619], [6.104, 1.285, 23.813], [6.105, 5.164, 22.34], [7.765, 3.58, 18.628], [4.259, 0.231, 18.113], [8.12, 6.703, 19.653], [4.265, 1.417, 19.74], [7.854, 9.3, 22.053], [6.105, 10.414, 22.343], [9.605, 8.972, 23.864], [6.105, 3.726, 23.867], [7.679, 1.78, 19.699], [4.353, 6.575, 21.854], [8.938, 6.074, 17.862], [4.669, 8.178, 18.56], [2.535, 2.474, 19.06], [6.174, 5.797, 19.925], [4.354, 4.048, 22.053], [4.354, 7.826, 23.441], [9.829, 2.589, 19.63], [5.767, 2.748, 19.761], [7.855, 2.578, 23.441], [6.092, 9.581, 18.2], [5.889, 4.292, 18.194], [4.355, 9.298, 22.054], [2.534, 5.424, 20.317], [6.353, 4.679, 14.999], [4.146, 6.571, 19.719], [9.606, 10.413, 22.341], [0.859, 9.3, 22.054], [2.605, 5.163, 22.34], [7.854, 4.05, 22.052], [2.536, 9.11, 16.29], [2.514, 7.874, 19.73], [6.075, 0.18, 20.161], [4.472, 7.778, 14.811], [0.967, 0.004, 18.37], [9.605, 1.281, 23.813], [0.854, 6.574, 21.856], [2.239, 5.876, 15.906], [0.696, 7.936, 18.009], [3.823, 2.752, 13.295], [4.529, 0.628, 14.597], [7.112, 6.166, 14.055], [4.057, 5.162, 18.287], [3.402, 6.388, 14.691], [9.164, 8.075, 14.772], [0.265, 10.191, 14.28], [0.936, 5.211, 18.13], [0.089, 6.719, 16.104], [9.61, 10.493, 11.564], [7.334, 0.849, 17.984], [10.396, 3.102, 16.754], [2.534, 2.688, 15.128], [8.588, 5.703, 11.388], [10.359, 1.027, 13.203], [2.619, 3.799, 16.935], [6.512, 1.304, 15.636], [6.666, 8.254, 14.057], [7.947, 3.333, 15.694], [9.945, 4.941, 15.057], [3.107, 9.558, 14.25], [5.985, 2.868, 14.034]]}, "structure_after_r2SCAN": {"cell_angstrom": [10.5, 10.5, 29.0], "elements": "O O O O Si O O Si O O O Si O O Si O O Si O O O O O O O O O O Si O Si O Si O O Si O Si O O O O Si O Si O O Si O O Si Si Si O O Si O O O O O Si Si O Si Si O Si Si Si O O O O O O O O O O Hf Hf Hf Hf Hf O Hf O O Hf Hf O O O O O O O O Hf O O O Hf Hf O Hf O O Hf Hf O Hf O O Hf O O O O O O Hf O O Hf Hf Hf O O Hf Hf Hf O Hf O O O O O O O O O O Th O O O Al O O O Th O O O O O Al Th Th Th O O Th O", "tags": "01000010101100001000110010110110011101110110101010101000111111100011011021212121222121112212122222112212122111122221211112211211211122221111122111111111111111111111111", "positions_angstrom": [[1.927, 1.31, 7.524], [6.215, 5.373, 16.816], [3.949, 4.829, 5.753], [0.362, 1.265, 5.403], [1.901, 1.433, 5.891], [4.692, 8.739, 5.268], [7.467, 8.889, 11.895], [2.369, 4.428, 5.883], [1.327, 8.824, 11.663], [0.579, 6.617, 7.326], [4.543, 8.815, 12.268], [7.137, 6.146, 10.668], [9.398, 4.539, 7.104], [5.057, 4.369, 7.953], [8.849, 8.543, 5.948], [2.846, 0.21, 5.376], [2.094, 7.201, 13.536], [0.757, 1.27, 8.64], [10.086, 7.746, 5.227], [2.122, 8.178, 5.748], [1.148, 1.54, 12.146], [9.943, 8.256, 9.962], [7.41, 8.107, 5.315], [7.438, 3.297, 8.329], [5.346, 2.554, 9.821], [5.612, 6.641, 6.562], [4.822, 8.038, 9.546], [3.151, 6.901, 11.143], [5.364, 5.053, 6.522], [10.33, 3.774, 11.565], [9.364, 9.438, 14.705], [6.166, 9.104, 7.387], [8.04, 3.655, 6.852], [2.515, 3.669, 11.544], [10.385, 5.206, 9.396], [8.569, 8.314, 9.07], [9.86, 1.13, 7.836], [0.232, 9.49, 10.647], [6.929, 0.927, 11.173], [0.913, 2.498, 9.646], [2.357, 2.89, 5.329], [9.387, 2.195, 13.837], [9.513, 3.239, 15.032], [6.804, 4.389, 6.041], [1.168, 2.888, 11.219], [1.598, 4.3, 7.338], [4.289, 1.112, 11.663], [5.981, 8.136, 6.079], [7.998, 9.778, 9.474], [1.528, 5.65, 5.128], [5.401, 1.11, 10.534], [9.491, 1.085, 6.248], [6.061, 3.736, 9.052], [8.904, 10.156, 5.797], [3.611, 9.394, 7.574], [0.962, 7.053, 5.809], [5.102, 2.818, 16.468], [0.568, 6.278, 11.649], [7.555, 7.123, 9.449], [0.92, 10.413, 9.546], [6.416, 4.831, 10.151], [7.895, 10.149, 11.058], [4.589, 7.695, 11.117], [8.875, 8.168, 7.522], [4.966, 9.235, 8.466], [0.256, 5.11, 7.842], [5.913, 6.785, 11.579], [10.039, 5.244, 10.982], [3.306, 9.262, 5.975], [1.783, 7.237, 11.945], [5.191, 0.053, 9.341], [8.444, 2.309, 6.028], [2.245, 6.224, 23.422], [2.32, -0.192, 19.872], [2.241, 0.975, 23.425], [9.368, 7.537, 19.711], [5.742, 8.664, 23.481], [9.286, 4.983, 19.782], [3.99, 1.014, 21.471], [7.345, 8.178, 18.388], [9.243, 4.853, 21.951], [3.993, 2.268, 23.055], [0.494, 7.516, 23.052], [9.261, 3.901, 17.765], [7.492, 7.517, 23.052], [9.301, 9.141, 16.297], [0.537, 6.254, 19.337], [9.136, -0.09, 19.779], [7.492, 1.017, 21.47], [0.493, 2.266, 23.053], [0.608, 1.128, 19.372], [2.243, 8.665, 23.484], [8.04, -0.245, 14.231], [0.494, 3.738, 21.664], [0.489, 1.016, 21.469], [2.243, 3.416, 23.482], [9.242, 6.221, 23.423], [7.49, 6.267, 21.468], [4.31, 4.907, 14.301], [2.324, 8.988, 17.988], [5.741, 6.224, 23.423], [9.243, 3.412, 23.476], [6.076, 9.402, 15.9], [2.245, 10.103, 21.956], [9.363, 9.0, 18.306], [5.742, 0.975, 23.425], [5.743, 4.853, 21.952], [7.446, 3.447, 18.545], [3.925, -0.068, 17.726], [7.757, 6.346, 19.191], [3.934, 1.079, 19.37], [7.492, 8.99, 21.665], [5.743, 10.104, 21.955], [9.243, 8.661, 23.476], [5.743, 3.415, 23.479], [7.446, 1.532, 19.37], [3.991, 6.265, 21.466], [8.756, 5.907, 17.43], [4.324, 7.89, 18.192], [2.243, 2.159, 18.694], [5.791, 5.492, 19.672], [3.992, 3.738, 21.665], [3.992, 7.515, 23.053], [9.531, 2.293, 19.034], [5.441, 2.394, 19.438], [7.493, 2.268, 23.053], [5.751, 9.301, 17.854], [5.54, 3.977, 18.028], [3.993, 8.988, 21.666], [2.177, 5.11, 19.939], [6.257, 4.606, 15.008], [3.792, 6.292, 19.371], [9.244, 10.103, 21.953], [0.497, 8.989, 21.666], [2.243, 4.853, 21.952], [7.492, 3.74, 21.664], [2.194, 8.819, 15.997], [2.179, 7.566, 19.455], [5.71, -0.173, 19.774], [4.377, 7.716, 14.654], [0.592, -0.29, 18.021], [9.243, 0.971, 23.425], [0.492, 6.264, 21.468], [2.114, 5.756, 15.736], [0.451, 7.666, 17.752], [3.857, 2.758, 13.15], [4.493, 0.611, 14.388], [7.081, 6.085, 14.115], [3.727, 4.848, 17.975], [3.319, 6.329, 14.612], [9.302, 7.916, 14.133], [0.208, 10.199, 14.135], [0.602, 4.879, 17.767], [-0.023, 6.661, 15.718], [9.563, 10.455, 11.499], [7.135, 0.588, 17.673], [10.387, 2.758, 16.362], [2.399, 2.544, 14.781], [8.533, 5.714, 11.363], [10.266, 0.976, 13.012], [2.233, 3.6, 16.645], [6.472, 1.177, 15.385], [6.548, 8.146, 13.827], [8.036, 3.409, 15.799], [10.053, 4.729, 14.73], [3.016, 9.531, 14.116], [6.084, 2.871, 13.884]]}, "run_times": ["melt and quench of 2 cells with the learned potential PET-MAD, 64 runs (167 atoms): 3,600 to 5,682 s each on 4 vCPUs (AMD EPYC).", "r²SCAN relaxation, 127 runs (167 atoms): 162 to 1,112 s each on 16 vCPUs (AMD EPYC, Intel Xeon).", "HSE06 single point, 4 runs (167 atoms): 688 to 862 s each on 16 vCPUs (AMD EPYC, Intel Xeon)."]}